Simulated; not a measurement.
{"series": "Core levels after adsorption of CF2 on bare silicides and aluminides", "what_changes": "the compound", "about": "These values are gathered from the members' own records, and the series may have further members that aren't given here. A pair of members is compared in the methods that have both. The methods disagree on it if two put it in opposite orders, each by more than any stated margin, and it's otherwise too close to tell if one is within that margin. Signs are counted likewise. A percentage is null where the mean size is within the margin. Agreement between methods doesn't show that they're right.", "quantities": [{"quantity": "F 1s binding energy from the Fermi level, in eV", "methods_and_checks": ["Plane-wave PAW DFT in VASP 6.6.1, as the difference of total energies with and without a core hole, corrected on a surface for the hole's periodic images. Each functional takes the same structure, which r²SCAN+rVV10 in our DFT code relaxed, mostly from a learned potential's proposal. Each element's binding energies are tied to one measured line, so the functionals' agreement on their size shows little, and it's their changes between members that test them. The runs have a frozen core, and on our test molecules r²SCAN's 2p shifts of Al, Si, P and S were on average 6 to 7% larger than all-electron PySCF's, by up to 0.6 eV, and some metals' were off by as large a share or more. A small shift whose initial- and final-state parts nearly cancel can be off by a larger one. A member with unlike atoms of an element gives the sort that its note names. Unless the quantity names an element, that atom can be of another element from one member to the next, as the one that binds comes first. Outside metals each face has its own zero, its vacuum level, so a change of binding energy between faces includes that of their potentials, and spectra wouldn't show it as it stands. Members can differ in their site and coverage, and their own records have the known errors."], "members": [{"member": "bare C54-TiSi₂(001)", "note": "1s of F in CF2, bonded to C, and to Ti of the surface; its sort is unchecked against measurements", "r²SCAN": 686.16, "RPBE": 686.03, "PBEsol": 686.13}, {"member": "bare CoSi₂(111), ending in a Si–Co–Si trilayer", "note": "1s of F in CF2, bonded to C; its sort is unchecked against measurements", "r²SCAN": 685.59, "RPBE": 685.63, "PBEsol": 685.74}, {"member": "bare NiSi(010), in the setting Pnma, whose b is the shortest axis", "note": "1s of F in CF2, bonded to C; its sort is unchecked against measurements", "r²SCAN": 685.95, "RPBE": 685.97, "PBEsol": 686.03}, {"member": "bare NiAl(110)", "note": "1s of F in CF2, bonded to C; its sort is unchecked against measurements", "r²SCAN": 686.8, "RPBE": 686.76, "PBEsol": 686.84}, {"member": "bare RuAl(110)", "note": "1s of F in CF2, bonded to C; its sort is unchecked against measurements", "r²SCAN": 685.26, "RPBE": 685.27, "PBEsol": 685.34}], "agreement": {"margin": 0.1, "all methods": {"on_each_member's_sign": {"agree": 5, "disagree": 0}, "on_each_pair's_order": {"agree": 9, "disagree": 0, "too_close_to_tell": 1}}, "RPBE against r²SCAN": {"on_each_member's_sign": {"agree": 5, "disagree": 0}, "on_each_pair's_order": {"agree": 9, "disagree": 0, "too_close_to_tell": 1}, "mean_difference": -0.02, "mean_absolute_difference_as_percent_of_the_mean_size": 0.0, "mean_absolute_difference_in_changes_between_members_as_percent_of_their_mean_size": 11.0}, "PBEsol against r²SCAN": {"on_each_member's_sign": {"agree": 5, "disagree": 0}, "on_each_pair's_order": {"agree": 9, "disagree": 0, "too_close_to_tell": 1}, "mean_difference": 0.064, "mean_absolute_difference_as_percent_of_the_mean_size": 0.0, "mean_absolute_difference_in_changes_between_members_as_percent_of_their_mean_size": 11.0}}}, {"quantity": "shift from free CF2's F bonded to C, in eV", "methods_and_checks": ["Plane-wave PAW DFT in VASP 6.6.1, as the difference of total energies with and without a core hole, corrected on a surface for the hole's periodic images. Each functional takes the same structure, which r²SCAN+rVV10 in our DFT code relaxed, mostly from a learned potential's proposal. Each element's binding energies are tied to one measured line, so the functionals' agreement on their size shows little, and it's their changes between members that test them. The runs have a frozen core, and on our test molecules r²SCAN's 2p shifts of Al, Si, P and S were on average 6 to 7% larger than all-electron PySCF's, by up to 0.6 eV, and some metals' were off by as large a share or more. A small shift whose initial- and final-state parts nearly cancel can be off by a larger one. A member with unlike atoms of an element gives the sort that its note names. Unless the quantity names an element, that atom can be of another element from one member to the next, as the one that binds comes first. Outside metals each face has its own zero, its vacuum level, so a change of binding energy between faces includes that of their potentials, and spectra wouldn't show it as it stands. Members can differ in their site and coverage, and their own records have the known errors."], "members": [{"member": "bare C54-TiSi₂(001)", "note": "1s of F in CF2, bonded to C, and to Ti of the surface; counted from free CF2's F bonded to C; its sort is unchecked against measurements", "r²SCAN": -5.56, "RPBE": -5.65, "PBEsol": -5.56}, {"member": "bare CoSi₂(111), ending in a Si–Co–Si trilayer", "note": "1s of F in CF2, bonded to C; counted from free CF2's F bonded to C; its sort is unchecked against measurements", "r²SCAN": -4.61, "RPBE": -4.66, "PBEsol": -4.59}, {"member": "bare NiSi(010), in the setting Pnma, whose b is the shortest axis", "note": "1s of F in CF2, bonded to C; counted from free CF2's F bonded to C; its sort is unchecked against measurements", "r²SCAN": -4.82, "RPBE": -4.84, "PBEsol": -4.77}, {"member": "bare NiAl(110)", "note": "1s of F in CF2, bonded to C; counted from free CF2's F bonded to C; its sort is unchecked against measurements", "r²SCAN": -3.86, "RPBE": -3.97, "PBEsol": -3.88}, {"member": "bare RuAl(110)", "note": "1s of F in CF2, bonded to C; counted from free CF2's F bonded to C; its sort is unchecked against measurements", "r²SCAN": -5.48, "RPBE": -5.5, "PBEsol": -5.39}], "agreement": {"margin": 0.1, "all methods": {"on_each_member's_sign": {"agree": 5, "disagree": 0}, "on_each_pair's_order": {"agree": 9, "disagree": 0, "too_close_to_tell": 1}}, "RPBE against r²SCAN": {"on_each_member's_sign": {"agree": 5, "disagree": 0}, "on_each_pair's_order": {"agree": 9, "disagree": 0, "too_close_to_tell": 1}, "mean_difference": -0.058, "mean_absolute_difference_as_percent_of_the_mean_size": 1.2, "mean_absolute_difference_in_changes_between_members_as_percent_of_their_mean_size": 5.9}, "PBEsol against r²SCAN": {"on_each_member's_sign": {"agree": 5, "disagree": 0}, "on_each_pair's_order": {"agree": 9, "disagree": 0, "too_close_to_tell": 1}, "mean_difference": 0.028, "mean_absolute_difference_as_percent_of_the_mean_size": 0.7, "mean_absolute_difference_in_changes_between_members_as_percent_of_their_mean_size": 6.3}}}, {"quantity": "C 1s binding energy from the Fermi level, in eV", "methods_and_checks": ["Plane-wave PAW DFT in VASP 6.6.1, as the difference of total energies with and without a core hole, corrected on a surface for the hole's periodic images. Each functional takes the same structure, which r²SCAN+rVV10 in our DFT code relaxed, mostly from a learned potential's proposal. Each element's binding energies are tied to one measured line, so the functionals' agreement on their size shows little, and it's their changes between members that test them. The runs have a frozen core, and on our test molecules r²SCAN's 2p shifts of Al, Si, P and S were on average 6 to 7% larger than all-electron PySCF's, by up to 0.6 eV, and some metals' were off by as large a share or more. A small shift whose initial- and final-state parts nearly cancel can be off by a larger one. A member with unlike atoms of an element gives the sort that its note names. Unless the quantity names an element, that atom can be of another element from one member to the next, as the one that binds comes first. Outside metals each face has its own zero, its vacuum level, so a change of binding energy between faces includes that of their potentials, and spectra wouldn't show it as it stands. Members can differ in their site and coverage, and their own records have the known errors."], "members": [{"member": "bare C54-TiSi₂(001)", "note": "1s of C in CF2, bonded to 2 F, and to 2 Si and 2 Ti of the surface; its sort is unchecked against measurements", "r²SCAN": 287.21, "RPBE": 287.06, "PBEsol": 287.22}, {"member": "bare CoSi₂(111), ending in a Si–Co–Si trilayer", "note": "1s of C in CF2, bonded to 2 F, and to Si and Co of the surface; its sort is unchecked against measurements", "r²SCAN": 286.55, "RPBE": 286.55, "PBEsol": 286.76}, {"member": "bare NiSi(010), in the setting Pnma, whose b is the shortest axis", "note": "1s of C in CF2, bonded to 2 F, and to 2 Si of the surface; its sort is unchecked against measurements", "r²SCAN": 286.94, "RPBE": 286.88, "PBEsol": 287.05}, {"member": "bare NiAl(110)", "note": "1s of C in CF2, bonded to 2 F, and to Ni of the surface; its sort is unchecked against measurements", "r²SCAN": 287.13, "RPBE": 287.02, "PBEsol": 287.24}, {"member": "bare RuAl(110)", "note": "1s of C in CF2, bonded to 2 F, and to 2 Ru of the surface; its sort is unchecked against measurements", "r²SCAN": 286.73, "RPBE": 286.73, "PBEsol": 286.91}], "agreement": {"margin": 0.1, "all methods": {"on_each_member's_sign": {"agree": 5, "disagree": 0}, "on_each_pair's_order": {"agree": 9, "disagree": 0, "too_close_to_tell": 1}}, "RPBE against r²SCAN": {"on_each_member's_sign": {"agree": 5, "disagree": 0}, "on_each_pair's_order": {"agree": 9, "disagree": 0, "too_close_to_tell": 1}, "mean_difference": -0.064, "mean_absolute_difference_as_percent_of_the_mean_size": 0.0, "mean_absolute_difference_in_changes_between_members_as_percent_of_their_mean_size": 23.8}, "PBEsol against r²SCAN": {"on_each_member's_sign": {"agree": 5, "disagree": 0}, "on_each_pair's_order": {"agree": 9, "disagree": 0, "too_close_to_tell": 1}, "mean_difference": 0.124, "mean_absolute_difference_as_percent_of_the_mean_size": 0.0, "mean_absolute_difference_in_changes_between_members_as_percent_of_their_mean_size": 27.3}}}, {"quantity": "shift from free CF2's C bonded to 2 F, in eV", "methods_and_checks": ["Plane-wave PAW DFT in VASP 6.6.1, as the difference of total energies with and without a core hole, corrected on a surface for the hole's periodic images. Each functional takes the same structure, which r²SCAN+rVV10 in our DFT code relaxed, mostly from a learned potential's proposal. Each element's binding energies are tied to one measured line, so the functionals' agreement on their size shows little, and it's their changes between members that test them. The runs have a frozen core, and on our test molecules r²SCAN's 2p shifts of Al, Si, P and S were on average 6 to 7% larger than all-electron PySCF's, by up to 0.6 eV, and some metals' were off by as large a share or more. A small shift whose initial- and final-state parts nearly cancel can be off by a larger one. A member with unlike atoms of an element gives the sort that its note names. Unless the quantity names an element, that atom can be of another element from one member to the next, as the one that binds comes first. Outside metals each face has its own zero, its vacuum level, so a change of binding energy between faces includes that of their potentials, and spectra wouldn't show it as it stands. Members can differ in their site and coverage, and their own records have the known errors."], "members": [{"member": "bare C54-TiSi₂(001)", "note": "1s of C in CF2, bonded to 2 F, and to 2 Si and 2 Ti of the surface; counted from free CF2's C bonded to 2 F; its sort is unchecked against measurements", "r²SCAN": -7.23, "RPBE": -7.15, "PBEsol": -7.05}, {"member": "bare CoSi₂(111), ending in a Si–Co–Si trilayer", "note": "1s of C in CF2, bonded to 2 F, and to Si and Co of the surface; counted from free CF2's C bonded to 2 F; its sort is unchecked against measurements", "r²SCAN": -6.35, "RPBE": -6.27, "PBEsol": -6.16}, {"member": "bare NiSi(010), in the setting Pnma, whose b is the shortest axis", "note": "1s of C in CF2, bonded to 2 F, and to 2 Si of the surface; counted from free CF2's C bonded to 2 F; its sort is unchecked against measurements", "r²SCAN": -6.54, "RPBE": -6.46, "PBEsol": -6.33}, {"member": "bare NiAl(110)", "note": "1s of C in CF2, bonded to 2 F, and to Ni of the surface; counted from free CF2's C bonded to 2 F; its sort is unchecked against measurements", "r²SCAN": -6.25, "RPBE": -6.24, "PBEsol": -6.06}, {"member": "bare RuAl(110)", "note": "1s of C in CF2, bonded to 2 F, and to 2 Ru of the surface; counted from free CF2's C bonded to 2 F; its sort is unchecked against measurements", "r²SCAN": -6.72, "RPBE": -6.56, "PBEsol": -6.4}], "agreement": {"margin": 0.1, "all methods": {"on_each_member's_sign": {"agree": 5, "disagree": 0}, "on_each_pair's_order": {"agree": 8, "disagree": 0, "too_close_to_tell": 2}}, "RPBE against r²SCAN": {"on_each_member's_sign": {"agree": 5, "disagree": 0}, "on_each_pair's_order": {"agree": 8, "disagree": 0, "too_close_to_tell": 2}, "mean_difference": 0.082, "mean_absolute_difference_as_percent_of_the_mean_size": 1.2, "mean_absolute_difference_in_changes_between_members_as_percent_of_their_mean_size": 12.9}, "PBEsol against r²SCAN": {"on_each_member's_sign": {"agree": 5, "disagree": 0}, "on_each_pair's_order": {"agree": 8, "disagree": 0, "too_close_to_tell": 2}, "mean_difference": 0.218, "mean_absolute_difference_as_percent_of_the_mean_size": 3.3, "mean_absolute_difference_in_changes_between_members_as_percent_of_their_mean_size": 12.9}}}, {"quantity": "shift from the substrate's own line, of a surface atom that the species has changed, in eV", "methods_and_checks": ["Plane-wave PAW DFT in VASP 6.6.1, as the difference of total energies with and without a core hole, corrected on a surface for the hole's periodic images. Each functional takes the same structure, which r²SCAN+rVV10 in our DFT code relaxed, mostly from a learned potential's proposal. Each element's binding energies are tied to one measured line, so the functionals' agreement on their size shows little, and it's their changes between members that test them. The runs have a frozen core, and on our test molecules r²SCAN's 2p shifts of Al, Si, P and S were on average 6 to 7% larger than all-electron PySCF's, by up to 0.6 eV, and some metals' were off by as large a share or more. A small shift whose initial- and final-state parts nearly cancel can be off by a larger one. A member with unlike atoms of an element gives the sort that its note names. Unless the quantity names an element, that atom can be of another element from one member to the next, as the one that binds comes first. Outside metals each face has its own zero, its vacuum level, so a change of binding energy between faces includes that of their potentials, and spectra wouldn't show it as it stands. Members can differ in their site and coverage, and their own records have the known errors."], "members": [{"member": "bare C54-TiSi₂(001)", "note": "2p3/2 of surface Ti bonded to 7 Si, and to F and C of the species; its sort is unchecked against measurements", "r²SCAN": 0.52, "RPBE": 0.48, "PBEsol": 0.49}, {"member": "bare CoSi₂(111), ending in a Si–Co–Si trilayer", "note": "2p3/2 of surface Co bonded to 7 Si, and to C of the species; its sort is unchecked against measurements", "r²SCAN": -0.03, "RPBE": -0.04, "PBEsol": -0.03}, {"member": "bare NiSi(010), in the setting Pnma, whose b is the shortest axis", "note": "2p3/2 of surface Si bonded to 4 Ni, and to C of the species; its sort is unchecked against measurements", "r²SCAN": -0.46, "RPBE": -0.46, "PBEsol": -0.43}, {"member": "bare NiAl(110)", "note": "2p3/2 of surface Ni bonded to 6 Al and 4 Ni, and to C of the species; its sort is unchecked against measurements", "r²SCAN": 0.66, "RPBE": 0.61, "PBEsol": 0.59}, {"member": "bare RuAl(110)", "note": "3d5/2 of surface Ru bonded to 6 Al and 4 Ru, and to C of the species; its sort is unchecked against measurements", "r²SCAN": 0.28, "RPBE": 0.25, "PBEsol": 0.24}], "agreement": {"margin": 0.1, "all methods": {"on_each_member's_sign": {"agree": 4, "disagree": 0, "too_close_to_tell": 1}, "on_each_pair's_order": {"agree": 9, "disagree": 0, "too_close_to_tell": 1}}, "RPBE against r²SCAN": {"on_each_member's_sign": {"agree": 4, "disagree": 0, "too_close_to_tell": 1}, "on_each_pair's_order": {"agree": 10, "disagree": 0}, "mean_difference": -0.026, "mean_absolute_difference_as_percent_of_the_mean_size": 6.7, "mean_absolute_difference_in_changes_between_members_as_percent_of_their_mean_size": 4.7}, "PBEsol against r²SCAN": {"on_each_member's_sign": {"agree": 4, "disagree": 0, "too_close_to_tell": 1}, "on_each_pair's_order": {"agree": 9, "disagree": 0, "too_close_to_tell": 1}, "mean_difference": -0.022, "mean_absolute_difference_as_percent_of_the_mean_size": 8.7, "mean_absolute_difference_in_changes_between_members_as_percent_of_their_mean_size": 8.6}}}]}